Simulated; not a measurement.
{"formula": "Zr4CoZn3", "space_group": "P4/mmm", "property": "plasma frequency and Fermi velocity", "method": {"name": "r²SCAN", "program": "The DFT code and BoltzTraP2 26.3.1", "known_error": "In our tests on 28 metals, its plasma frequencies missed the measured ones by 13% in the median and were mostly too high, most of all in the magnets Fe and FeSn, at 1.7 and 2.6 times the measured."}, "notes": ["BoltzTraP2 interpolated the bands from 1260 irreducible k-points. The sums over the Fermi surface are at 300 K, without spin–orbit coupling. The plasma frequency is Drude's, unscreened. All electrons are taken to have one mean free path λ, which isn't calculated. Correlations that make electrons heavier are left out.", "These are the figures of the magnetic order that is given, and can change much with that order.", "The remaining notes are on the crystal's structure and ground state.", "r²SCAN puts the magnetic metals Cr, Fe and Co too low in energy beside many of their compounds, so one that has been made can seem unstable, most of all where that element is among its competing phases.", "r²SCAN can give a metal moments that are too large, or that the real one lacks, and can choose the wrong order."], "structure": {"cell": {"a": 3.28, "c": 13.328}, "sites": [["Zr", "2g", 0, 0, 0.1182], ["Zr", "2g", 0, 0, 0.3727], ["Co", "1c", 0.5, 0.5, 0], ["Zn", "1d", 0.5, 0.5, 0.5], ["Zn", "2h", 0.5, 0.5, 0.2453]], "relaxed_in": "r²SCAN", "starting_structure": "a calculated one from the Alexandria database"}, "values": {"plasma_frequency_eV": 2.03, "rms_fermi_velocity_1e5_m_per_s": 2.46, "resistivity_times_mean_free_path_1e-16_ohm_m2": 32.1, "lowest_plasma_frequency_eV": 1.19, "highest_plasma_frequency_eV": 2.34, "resistivity_times_mean_free_path_along_best_axis_1e-16_ohm_m2": 24.6, "resistivity_times_mean_free_path_along_worst_axis_1e-16_ohm_m2": 82.1}, "ground_state": {"method": "r²SCAN", "program": "dft", "energy_above_hull_meV_per_atom": 12, "magnetic_order": "antiferromagnetic"}, "notes_on_the_results": {"notes": ["The plasma frequency is 2.34 eV in the ab plane and 1.19 along c, with a root mean square of 2.03. On their own k-mesh, these sums have 0.47 states per eV and atom at the Fermi level.", "The resistivity times λ is 24.6 × 10⁻¹⁶ Ω m² in the ab plane and 82.1 along c, with a harmonic mean of 32.1."]}, "run_times": {"this_property": ["r²SCAN single point with band energies, 11 runs (16 atoms, 338 k-points, spin-polarised): from 27 s (bands at 45 k-points) to 99 s (bands at 420 k-points) on 16 vCPUs (AMD EPYC), summing to 13 min.", "BoltzTraP2, band interpolation and Boltzmann transport, 5 runs (16 atoms): from 4 s (22 bands, 45 irreducible k-points) to 19 s (24 bands, 1,260 irreducible k-points) on 4 vCPUs (AMD EPYC), summing to 40 s.", "Together these used 3.5 vCPU-hours."]}}